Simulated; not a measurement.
{"formula": "CaAu2Sb2", "space_group": "P2_1/m", "property": "Bader charges", "method": {"name": "r²SCAN+rVV10, with Bader's analysis of the density", "program": "our DFT code", "known_error": "In our tests on over 100 crystals, our DFT code's and VASP's mean charges of an element differed by 0.01 e in the median, and by about 0.3 e at most, in perchlorates, where our DFT code's match a calculation with all the electrons."}, "notes": ["Sites are numbered by element in the order of the structure's list, and are given only where an element's atoms differ by 0.05 e or more.", "A Bader charge is not an oxidation state: in a salt it's usually smaller, and in an alloy it also counts how the atoms share the space.", "Our own script averages the atoms' charges, and gives any maximum of the density on a bond between two like atoms of a non-metal or metalloid to those atoms.", "Electrons between the atoms, as in an electride, count as an atom's unless the density has a maximum there.", "The values leave out spin–orbit coupling."], "structure": {"cell": {"a": 4.708, "b": 4.577, "c": 11.552, "beta": 92.3}, "sites": [["Ca", "2e", 0.2367, 0.25, 0.2661], ["Au", "2e", 0.443, 0.25, 0.8417], ["Au", "2e", 0.654, 0.25, 0.4692], ["Sb", "2e", 0.181, 0.25, 0.6344], ["Sb", "2e", 0.8, 0.25, 0.0251]], "relaxed_in": "r²SCAN+rVV10", "starting_structure": "a calculated one from the Alexandria database"}, "values": {"mean_charges_e": {"Ca": 1.47, "Au": -0.72, "Sb": -0.02}, "charges_of_unlike_sites_e": {"Au1": -0.84, "Au2": -0.59}, "mean_basin_volumes_Å3": {"Ca": 14.8, "Au": 26.5, "Sb": 28.3}}, "ground_state": {"method": "r²SCAN+rVV10", "program": "our DFT code", "energy_above_hull_meV_per_atom": 62, "magnetic_order": "none"}, "run_times": {"this_property": ["Our DFT code, r²SCAN+rVV10 single point with Bader charges (10 atoms, 384 k-points): 19 s on 16 vCPUs (AMD EPYC)."]}}